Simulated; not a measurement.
{"material": "amorphous SiO₂/largely crystalline HfO₂ with an oxide layer of Ac, at 10.9×10¹⁴ cations/cm²", "family": "thinner and thicker dipole layers between amorphous silica and largely crystalline hafnia", "design": {"dopant": "Ac", "codopant": null, "share": 50, "cations": 12}, "added_cations_1e14_per_cm2": {"Ac": 10.88}, "method": "Learned potentials made this structure. NEP89 quenched the two films, and PET-MAD relaxed them, and then, with every mass set to 25 u, melted the middle of the stack at 5000 K, held it at 3200 K for 4.5 ps, cooled it to 1400 K in 9 ps and then to 100 K, and relaxed it. r²SCAN at 500 eV (PAW, Γ point, dipole correction) then relaxed it for up to 12 steps, towards 0.12 eV/Å. Atoms tagged 0 stayed where the potentials put them, and those tagged 2 moved as one body. The undoped stacks' and crystalline oxides' values were calculated beforehand in the DFT code, with the same PAW files. A threshold shift is the vacuum step of a blank, which is the same stack with a layer of HfO₂, less this stack's. The blank's layer has as many cations as this one. What HSE06 adds to the blank is taken from a blank with eight. No cell was tested for whether bonds still join the silica to the hafnia.", "check_against_measurements": "At this dose the method failed its check. With La, Al and Y, mean shifts from the blank were 0.37 V off, where predicting no shift gives 0.29, though the three came out in the measured order. From the stack with no layer, which wasn't the check's zero, they were 0.20 V off. The measured values were interpolated or scaled from other doses, and the other elements and quantities are unchecked at this one. No measured shift was compared for Ac.", "limits": "There is no silicon channel, gate metal or fixed charge, and the layer was put at the interface by hand. The potentials have no explicit long-range electrostatics. PET-MAD's energies favour large dipoles more than r²SCAN's do, so it probably exaggerates differences between layers. The slab's free faces can set its gap. The melt's height is fixed by an assumed volume for each oxide, which the added thickness mostly repeats.", "note": "This is one small glass. Its step scatters from glass to glass by 0.6 to 1.2 V, depending on the layer, so only the mean of many is a prediction. A state's shares are as the DFT code divides it among the atoms, and another division would give other shares.", "zero_of_the_shifts": "The blank only adds HfO₂ to HfO₂, which should shift nothing, yet its vacuum step lies 0.41 ± 0.05 V from that of the stack with no layer, for an unknown cause. So the zero of these shifts is unsure by about that much, and those from the blank were mostly more negative than the measured ones.", "threshold_shift_of_all_cells_V": {"mean": -0.761, "standard_error": 0.081, "cells": 127, "mean_from_the_stack_with_no_layer": -0.349}, "r2SCAN": {"vacuum_step_hafnia_less_silica_eV": -0.719, "slab_gap_eV": 4.013, "highest_filled_state_shares": {"O": 0.95, "Si": 0.0, "Hf": 0.05, "Ac": 0.0}, "lowest_empty_state_shares": {"O": 0.67, "Si": 0.02, "Hf": 0.11, "Ac": 0.2}, "threshold_shift_V": -1.085, "largest_force_left_eV_per_angstrom": 0.091, "dopants": {"Ac": {"effective_coordination_number": 5.63, "oxygen_bond_angstrom": 2.529, "share_of_its_oxygens_on_Si": 0.41, "share_of_its_oxygens_on_Hf": 0.51}}, "Si_O_Si_bridges": 41, "oxygens_on_one_Si": 14, "O_O_bonds": 0}, "structure_from_the_learned_potentials": {"cell_angstrom": [10.5, 10.5, 32.0], "elements": "O O Si O O O O O O Si Si O Si Si Si O O O Si O O O Si O O O Si Si O O Si O O O Si O Si O O Si O O O O O Si O Si O Si Si O O Si Si Si O O O O O Si O O O O Si Si O O O O Hf Hf O Hf O O Hf O Hf O O Hf Hf O Hf O Hf O O O O O O Hf O O O O O Hf O Hf O O Hf Hf O O Hf O O O O O O O O O Hf O O O O Hf O O Hf Hf Hf O O Hf O Hf Hf O O O O O Hf O Ac O O Ac O Ac Ac O O O O O O O O Ac O O Ac Ac Ac O O Ac O Ac O Ac Ac O", "tags": "100001000111110101000100000111101001000111011101100111001001000100101010111212121111222121222211111122111121212122212122121122121111222222221122111111111111111111111111111111", "positions_angstrom": [[5.242, 4.39, 10.368], [2.27, 1.735, 8.578], [4.449, 5.534, 6.38], [8.019, 7.15, 5.387], [8.524, 3.012, 6.612], [1.014, 7.191, 10.88], [5.318, 6.712, 5.639], [0.569, 9.319, 8.827], [6.514, 10.289, 7.878], [2.895, 0.756, 9.719], [9.138, 9.592, 15.197], [5.617, 8.872, 9.763], [2.053, 4.094, 14.557], [2.739, 9.925, 12.237], [6.81, 8.898, 8.695], [3.603, 4.085, 14.981], [5.598, 1.404, 6.015], [8.344, 9.02, 9.386], [6.651, 0.181, 6.28], [6.735, 7.722, 7.585], [9.37, 0.597, 8.031], [1.671, 9.413, 13.305], [8.494, 4.187, 7.724], [1.124, 5.967, 8.503], [9.398, 8.479, 7.078], [2.342, 7.92, 7.356], [1.857, 1.486, 6.99], [9.687, 3.379, 10.399], [4.25, 1.271, 10.452], [7.543, 1.809, 14.748], [8.541, 5.222, 12.444], [7.057, 4.287, 8.425], [1.584, 4.661, 13.043], [2.818, 5.676, 6.286], [5.484, 4.293, 8.77], [3.831, 8.815, 11.742], [4.62, 2.615, 6.512], [8.17, 0.663, 5.843], [8.886, 5.684, 7.308], [4.528, 7.952, 10.521], [5.566, 6.894, 11.153], [4.579, 5.33, 12.938], [1.88, 10.378, 6.758], [3.352, 7.231, 9.699], [2.509, 5.014, 10.545], [1.952, 6.381, 9.889], [4.791, 5.529, 7.975], [1.967, 3.976, 11.622], [3.673, 0.578, 12.972], [1.972, 9.331, 7.991], [1.638, 6.504, 7.036], [9.291, 4.846, 11.057], [8.923, 2.216, 11.186], [5.508, 5.366, 11.653], [9.27, 1.555, 6.708], [6.573, 7.714, 5.965], [5.954, 6.306, 15.876], [0.367, 1.914, 6.431], [4.869, 4.063, 5.78], [5.636, 2.1, 12.693], [4.868, 2.918, 8.114], [9.285, 6.987, 6.426], [3.149, 9.836, 8.983], [8.833, 6.73, 12.88], [9.59, 3.572, 8.752], [6.321, 9.27, 5.493], [4.248, 1.83, 11.988], [9.541, 9.507, 8.334], [1.976, 0.241, 11.02], [3.066, 2.214, 6.193], [0.745, 3.153, 10.951], [0.346, 6.641, 6.035], [4.562, 4.641, 22.512], [8.502, 4.688, 22.467], [9.942, 0.643, 22.878], [3.044, 0.774, 25.075], [8.389, 0.458, 20.74], [8.294, 9.865, 24.597], [6.663, 1.61, 21.096], [6.542, 7.46, 26.61], [2.142, 0.12, 19.031], [0.752, 5.302, 18.395], [10.007, 5.942, 23.01], [3.159, 1.784, 21.537], [10.043, 6.021, 25.087], [3.04, 4.647, 26.56], [8.297, 3.356, 26.183], [4.778, 1.793, 16.422], [4.795, 8.608, 26.181], [6.096, 7.094, 18.98], [1.295, 7.137, 24.794], [4.792, 1.892, 24.79], [4.794, 7.139, 24.792], [3.042, 9.897, 26.543], [3.665, 7.189, 17.156], [8.341, 9.725, 22.451], [4.629, 9.15, 15.082], [1.508, 5.355, 15.442], [9.843, 8.554, 21.801], [1.347, 1.278, 20.683], [10.042, 7.459, 26.609], [3.044, 6.02, 25.087], [2.988, 0.45, 22.868], [1.272, 5.036, 22.466], [7.427, 4.003, 16.611], [3.883, 0.985, 19.816], [6.543, 6.024, 25.084], [4.654, 2.462, 18.25], [10.048, 2.207, 26.603], [10.343, 3.633, 21.998], [8.294, 8.611, 26.182], [6.928, 8.485, 21.658], [8.299, 4.616, 24.604], [1.298, 1.891, 24.785], [1.289, 9.863, 24.596], [6.705, 0.598, 22.8], [6.546, 9.903, 26.553], [6.393, 1.706, 19.032], [4.799, 9.864, 24.597], [10.048, 4.649, 26.561], [9.908, 1.822, 21.201], [3.044, 2.204, 26.61], [7.979, 2.951, 21.576], [1.225, 1.217, 17.67], [4.789, 4.613, 24.604], [4.793, 3.356, 26.185], [3.05, 5.976, 23.04], [6.544, 4.65, 26.555], [6.702, 5.612, 17.547], [6.48, 6.779, 20.929], [0.737, 3.279, 18.146], [2.72, 3.649, 22.078], [8.292, 7.14, 24.792], [10.046, 0.772, 25.077], [6.544, 2.21, 26.606], [1.294, 8.607, 26.181], [6.544, 0.774, 25.078], [3.046, 7.457, 26.613], [10.043, 9.901, 26.552], [8.295, 1.891, 24.79], [4.666, 5.859, 20.96], [5.056, 2.803, 21.638], [1.296, 3.356, 26.183], [1.294, 4.612, 24.602], [5.98, 3.76, 14.591], [7.675, 9.716, 15.981], [5.239, 4.375, 18.315], [8.323, 1.82, 17.161], [9.919, 8.196, 15.25], [1.576, 8.795, 22.383], [10.042, 7.122, 19.615], [1.438, 2.596, 14.61], [1.46, 8.938, 19.77], [2.785, 3.31, 18.623], [3.309, 10.026, 17.559], [8.24, 5.818, 20.783], [8.91, 4.296, 13.737], [8.526, 6.434, 17.743], [8.717, 9.921, 13.573], [3.154, 5.775, 18.959], [6.955, 4.923, 12.261], [9.777, 2.554, 19.257], [9.678, 5.734, 15.748], [2.372, 0.539, 15.569], [9.664, 2.01, 13.509], [10.113, 3.325, 16.55], [10.064, 0.386, 15.551], [10.105, 8.46, 12.106], [6.534, 5.493, 22.78], [3.682, 6.795, 14.849], [1.392, 6.308, 20.959], [5.348, 8.885, 17.332], [6.304, 10.444, 13.918], [3.122, 2.945, 12.047]]}, "structure_after_r2SCAN": {"cell_angstrom": [10.5, 10.5, 32.0], "elements": "O O Si O O O O O O Si Si O Si Si Si O O O Si O O O Si O O O Si Si O O Si O O O Si O Si O O Si O O O O O Si O Si O Si Si O O Si Si Si O O O O O Si O O O O Si Si O O O O Hf Hf O Hf O O Hf O Hf O O Hf Hf O Hf O Hf O O O O O O Hf O O O O O Hf O Hf O O Hf Hf O O Hf O O O O O O O O O Hf O O O O Hf O O Hf Hf Hf O O Hf O Hf Hf O O O O O Hf O Ac O O Ac O Ac Ac O O O O O O O O Ac O O Ac Ac Ac O O Ac O Ac O Ac Ac O", "tags": "100001000111110101000100000111101001000111011101100111001001000100101010111212121111222121222211111122111121212122212122121122121111222222221122111111111111111111111111111111", "positions_angstrom": [[5.158, 4.38, 10.334], [2.27, 1.735, 8.578], [4.449, 5.534, 6.38], [8.019, 7.15, 5.387], [8.524, 3.012, 6.612], [0.964, 7.205, 10.881], [5.318, 6.712, 5.639], [0.569, 9.319, 8.827], [6.514, 10.289, 7.878], [2.853, 0.741, 9.729], [8.911, 9.463, 15.105], [5.617, 8.853, 9.758], [1.854, 3.992, 14.562], [2.662, 9.87, 12.205], [6.81, 8.898, 8.695], [3.409, 4.047, 14.95], [5.598, 1.404, 6.015], [8.336, 9.019, 9.366], [6.651, 0.181, 6.28], [6.735, 7.722, 7.585], [9.37, 0.597, 8.031], [1.617, 9.289, 13.258], [8.494, 4.187, 7.724], [1.124, 5.967, 8.503], [9.398, 8.479, 7.078], [2.342, 7.92, 7.356], [1.857, 1.486, 6.99], [9.62, 3.306, 10.399], [4.206, 1.25, 10.445], [7.323, 1.718, 14.774], [8.362, 5.093, 12.439], [7.057, 4.287, 8.425], [1.445, 4.61, 13.041], [2.818, 5.676, 6.286], [5.484, 4.293, 8.77], [3.822, 8.821, 11.715], [4.62, 2.615, 6.512], [8.17, 0.663, 5.843], [8.886, 5.684, 7.308], [4.506, 7.936, 10.508], [5.54, 6.867, 11.13], [4.381, 5.339, 12.866], [1.88, 10.378, 6.758], [3.321, 7.221, 9.693], [2.438, 5.014, 10.567], [1.911, 6.387, 9.918], [4.791, 5.529, 7.975], [1.873, 3.96, 11.622], [3.535, 0.56, 12.947], [1.972, 9.331, 7.991], [1.638, 6.504, 7.036], [9.134, 4.741, 11.058], [8.878, 2.094, 11.105], [5.372, 5.342, 11.639], [9.27, 1.555, 6.708], [6.573, 7.714, 5.965], [5.645, 6.149, 15.815], [0.367, 1.914, 6.431], [4.869, 4.063, 5.78], [5.535, 2.057, 12.666], [4.868, 2.918, 8.114], [9.285, 6.987, 6.426], [3.149, 9.836, 8.983], [8.622, 6.597, 12.876], [9.59, 3.572, 8.752], [6.321, 9.27, 5.493], [4.146, 1.806, 11.977], [9.541, 9.507, 8.334], [1.91, 0.2, 10.988], [3.066, 2.214, 6.193], [0.684, 3.141, 10.908], [0.346, 6.641, 6.035], [4.07, 4.607, 22.423], [8.018, 4.632, 22.377], [9.464, 0.547, 22.815], [2.543, 0.7, 25.005], [7.902, 0.397, 20.684], [7.793, 9.791, 24.526], [6.16, 1.552, 21.042], [6.041, 7.386, 26.539], [1.726, 0.058, 18.992], [0.267, 5.154, 18.253], [9.515, 5.882, 22.944], [2.694, 1.745, 21.491], [9.542, 5.947, 25.016], [2.539, 4.573, 26.49], [7.796, 3.283, 26.112], [4.586, 1.663, 16.335], [4.294, 8.534, 26.11], [5.69, 7.016, 18.944], [0.794, 7.063, 24.724], [4.291, 1.818, 24.719], [4.293, 7.066, 24.721], [2.54, 9.824, 26.473], [3.332, 7.155, 17.105], [7.826, 9.672, 22.36], [4.316, 9.082, 15.061], [1.246, 5.207, 15.463], [9.288, 8.477, 21.682], [0.883, 1.179, 20.664], [9.541, 7.386, 26.539], [2.543, 5.946, 25.016], [2.511, 0.435, 22.85], [0.786, 4.994, 22.362], [7.129, 3.913, 16.679], [3.457, 0.967, 19.82], [6.042, 5.95, 25.013], [4.278, 2.338, 18.13], [9.546, 2.133, 26.532], [9.853, 3.558, 21.973], [7.793, 8.537, 26.111], [6.388, 8.44, 21.615], [7.798, 4.542, 24.533], [0.797, 1.817, 24.714], [0.788, 9.789, 24.526], [6.209, 0.541, 22.759], [6.045, 9.829, 26.482], [5.965, 1.563, 18.991], [4.298, 9.79, 24.527], [9.547, 4.575, 26.49], [9.425, 1.774, 21.124], [2.543, 2.13, 26.539], [7.498, 2.884, 21.509], [0.712, 1.026, 17.656], [4.288, 4.539, 24.533], [4.292, 3.282, 26.114], [2.552, 5.905, 22.986], [6.043, 4.576, 26.484], [6.327, 5.515, 17.518], [5.998, 6.721, 20.88], [0.323, 3.136, 18.013], [2.234, 3.637, 21.89], [7.791, 7.066, 24.722], [9.545, 0.698, 25.006], [6.043, 2.136, 26.535], [0.793, 8.533, 26.11], [6.043, 0.7, 25.007], [2.545, 7.383, 26.542], [9.542, 9.827, 26.481], [7.794, 1.817, 24.719], [4.186, 5.812, 20.884], [4.596, 2.759, 21.651], [0.795, 3.282, 26.112], [0.793, 4.538, 24.531], [5.785, 3.716, 14.57], [7.52, 9.59, 15.999], [4.844, 4.246, 18.284], [7.938, 1.623, 17.142], [9.704, 8.064, 15.032], [1.015, 8.848, 22.257], [9.583, 7.054, 19.519], [1.277, 2.48, 14.563], [1.016, 8.878, 19.701], [2.372, 3.139, 18.357], [3.008, 10.052, 17.588], [7.744, 5.742, 20.714], [8.687, 4.168, 13.73], [8.106, 6.443, 17.649], [8.423, 9.828, 13.513], [2.722, 5.651, 18.798], [6.773, 4.816, 12.256], [9.366, 2.479, 19.204], [9.378, 5.601, 15.756], [2.075, 0.351, 15.513], [9.449, 1.9, 13.557], [9.756, 3.128, 16.404], [9.925, 0.197, 15.418], [9.958, 8.324, 12.235], [6.045, 5.454, 22.741], [3.385, 6.717, 14.767], [0.923, 6.219, 20.852], [5.044, 8.832, 17.309], [6.036, 10.39, 13.937], [3.042, 2.933, 12.004]]}, "run_times": ["melt and quench of 2 cells with the learned potential PET-MAD, 64 runs (174 atoms): 2,699 to 5,147 s each on 4 vCPUs (AMD EPYC, Intel Xeon).", "r²SCAN relaxation, 128 runs (174 atoms): 419 to 4,135 s each on 16 vCPUs (AMD EPYC, Intel Xeon).", "a step, with no result as it stopped with an error, 8 runs: 7 to 9 s each on 16 vCPUs (AMD EPYC, Intel Xeon)."]}